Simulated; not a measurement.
{"material": "amorphous Be₂Y₂O₅ on monolayer WSe₂", "family": "amorphous insulators on monolayer channels", "design": {"channel": "WSe2", "host": "Be", "guest": "Y", "share": 0.5, "nitrogen": 0}, "what": "one cell of amorphous Be₂Y₂O₅", "formula": "Be26Y26O65", "method": "Quenched from the melt with the learned potential PET-MAD, which also gave the vibrations, and relaxed with its cell in r²SCAN (our DFT code). The gap with vibrations is from one snapshot, so its difference from the gap at rest is noisy. A gap is at Γ. It passes over one filled level for every 20 anions, and up to as many empty ones that are spread over fewer than ten atoms. The optical permittivity is from r²SCAN in VASP.", "check_against_measurements": {"summary": "This method failed its check, against 20 barriers for holes by photoemission on MoS₂ and WS₂ of one or more layers. A change of insulator was 1.31 eV off (root mean square), where 0.5 was allowed and predicting no change gives 1.28. The values were 1.0 eV off, and the worst, one each of TiO₂ and ZnO, 2.5 eV. Three changes of channel on silica were 0.95 eV off, against 0.57. Six conduction edges by internal photoemission were from 0.4 eV too low to 1.4 eV too high. These figures are from before hydrogen was tethered to the anions in the melt. The channel's gap, which the barrier for electrons subtracts, is unchecked, as are the density, the permittivity and the bonds.", "properties": {}}, "caveats": ["By our own rule, a cell is partly crystallised if its cations' strongest Bragg peak is over half a perfect crystal's. Glassy ones have 0.15 to 0.4 of it, and some lie between.", "The hybrid's gaps of these glasses can miss those of real films by about 2 eV either way. Silica's is 9.9 eV against a measured 8.9 (Afanas'ev and Stesmans, 2000)."], "quench_ps": 14.4, "partly_crystallised": false, "density_g_cm3": 4.371, "optical_permittivity_zz": 3.52, "gap_ev": {"r2scan": 4.471, "hse06": 5.538, "dielectric_dependent_pbe0": 6.596, "dielectric_dependent_pbe0_with_vibrations": 6.335}, "cations": {"Be": {"anions_around": 3.5, "median_bond_angstrom": 1.597}, "Y": {"anions_around": 7.077, "median_bond_angstrom": 2.337}}, "largest_force_left_ev_angstrom": 0.038, "structure_from_learned_potential": {"lattice_angstrom": [[11.061, 0.0, 0.0], [0.0, 11.061, 0.0], [0.0, 0.0, 11.061]], "sites_fractional": [["O", 0.5041, 0.9459, 0.0537], ["O", 0.706, 0.0108, 0.4872], ["O", 0.9953, 0.7591, 0.7472], ["O", 0.8106, 0.7579, 0.2635], ["O", 0.9897, 0.6291, 0.5137], ["O", 0.1684, 0.2341, 0.8729], ["O", 0.1102, 0.4907, 0.858], ["Y", 0.1923, 0.6499, 0.7689], ["Y", 0.1051, 0.2645, 0.2277], ["Y", 0.35, 0.9686, 0.5583], ["O", 0.807, 0.6452, 0.8782], ["O", 0.7318, 0.5605, 0.0806], ["O", 0.264, 0.1314, 0.4564], ["O", 0.1032, 0.4614, 0.3157], ["Be", 0.2848, 0.9065, 0.7805], ["O", 0.2113, 0.8264, 0.8749], ["Y", 0.1631, 0.7194, 0.4641], ["Be", 0.7441, 0.4381, 0.1566], ["Y", 0.3845, 0.7947, 0.9704], ["Y", 0.6828, 0.8248, 0.4248], ["O", 0.5177, 0.5908, 0.3591], ["Y", 0.893, 0.0942, 0.4362], ["Y", 0.4294, 0.1507, 0.0592], ["Be", 0.5832, 0.4906, 0.6519], ["Y", 0.1494, 0.6047, 0.1714], ["Y", 0.8956, 0.5783, 0.3498], ["Be", 0.1864, 0.09, 0.8829], ["O", 0.2864, 0.6212, 0.3294], ["O", 0.0825, 0.4071, 0.0762], ["Be", 0.8256, 0.126, 0.7074], ["Be", 0.9441, 0.7869, 0.2321], ["Be", 0.8415, 0.5553, 0.9842], ["Y", 0.3881, 0.4269, 0.312], ["O", 0.826, 0.2243, 0.5948], ["Y", 0.0044, 0.3268, 0.7897], ["Y", 0.5264, 0.7445, 0.696], ["Be", 0.5863, 0.4653, 0.0493], ["O", 0.2271, 0.8276, 0.6365], ["O", 0.1193, 0.255, 0.6309], ["O", 0.2776, 0.0531, 0.9879], ["Y", 0.9365, 0.7903, 0.9334], ["O", 0.6646, 0.3482, 0.0684], ["Be", 0.8537, 0.3583, 0.571], ["O", 0.2587, 0.8004, 0.1367], ["O", 0.4691, 0.5547, 0.5889], ["Be", 0.186, 0.0221, 0.3797], ["O", 0.5804, 0.8671, 0.2612], ["O", 0.6349, 0.1349, 0.9732], ["O", 0.0431, 0.2339, 0.4138], ["Y", 0.6663, 0.7478, 0.1054], ["Be", 0.373, 0.2265, 0.4802], ["Be", 0.9579, 0.1222, 0.9328], ["Be", 0.0269, 0.4971, 0.9726], ["O", 0.8806, 0.0053, 0.6434], ["O", 0.7186, 0.2303, 0.3454], ["O", 0.7758, 0.9087, 0.0218], ["O", 0.8965, 0.4244, 0.9523], ["Y", 0.0875, 0.4204, 0.508], ["O", 0.4287, 0.2634, 0.8999], ["O", 0.0442, 0.013, 0.9075], ["Be", 0.7923, 0.354, 0.3329], ["Be", 0.4766, 0.6402, 0.4798], ["O", 0.7107, 0.4683, 0.2943], ["O", 0.3194, 0.3622, 0.5193], ["O", 0.4795, 0.6928, 0.1154], ["O", 0.3463, 0.441, 0.7606], ["Be", 0.8561, 0.9411, 0.1373], ["Be", 0.1276, 0.1659, 0.5093], ["Y", 0.6265, 0.9649, 0.8815], ["O", 0.5636, 0.1101, 0.2121], ["O", 0.6021, 0.7553, 0.8991], ["O", 0.8805, 0.1749, 0.8291], ["O", 0.432, 0.9065, 0.7758], ["Y", 0.847, 0.6424, 0.6597], ["O", 0.0419, 0.7182, 0.2955], ["Be", 0.4155, 0.5746, 0.0918], ["O", 0.7313, 0.6291, 0.4677], ["Y", 0.0589, 0.9456, 0.693], ["O", 0.4863, 0.26, 0.3898], ["O", 0.2975, 0.2918, 0.1642], ["Y", 0.2613, 0.382, 0.9745], ["O", 0.8661, 0.3573, 0.1919], ["O", 0.2685, 0.8967, 0.3906], ["O", 0.2202, 0.566, 0.5876], ["Y", 0.6255, 0.1972, 0.554], ["O", 0.6808, 0.0773, 0.7196], ["Y", 0.3946, 0.7785, 0.2807], ["O", 0.9734, 0.8656, 0.1223], ["O", 0.0788, 0.018, 0.4973], ["Be", 0.5589, 0.9755, 0.1796], ["O", 0.9159, 0.4448, 0.6606], ["Be", 0.3385, 0.4812, 0.6097], ["O", 0.5564, 0.5018, 0.9099], ["O", 0.2919, 0.5724, 0.0307], ["O", 0.8398, 0.0286, 0.241], ["O", 0.4379, 0.1497, 0.5968], ["O", 0.7077, 0.8287, 0.6415], ["O", 0.4746, 0.4605, 0.1364], ["Be", 0.6497, 0.5564, 0.3776], ["Be", 0.9418, 0.3443, 0.065], ["Y", 0.6234, 0.3001, 0.8667], ["Be", 0.7414, 0.9675, 0.6255], ["O", 0.4796, 0.7827, 0.4964], ["Be", 0.5837, 0.202, 0.3121], ["O", 0.9855, 0.6236, 0.0332], ["O", 0.9539, 0.1965, 0.053], ["Y", 0.1499, 0.9555, 0.097], ["O", 0.6548, 0.5903, 0.7183], ["O", 0.235, 0.0398, 0.7457], ["Y", 0.3075, 0.244, 0.7178], ["Y", 0.7584, 0.1775, 0.1332], ["Be", 0.4336, 0.5277, 0.8327], ["O", 0.1424, 0.0662, 0.2521], ["O", 0.8713, 0.4, 0.4415], ["Be", 0.6621, 0.6243, 0.8602], ["O", 0.39, 0.6583, 0.816], ["O", 0.6102, 0.3576, 0.6695]]}, "structure_after_r2scan": {"lattice_angstrom": [[11.127, 0.003, -0.047], [0.003, 11.058, -0.102], [-0.047, -0.102, 11.074]], "sites_fractional": [["O", 0.5096, 0.9368, 0.0556], ["O", 0.7066, 0.0141, 0.4904], ["O", 0.9941, 0.761, 0.7436], ["O", 0.8133, 0.7788, 0.2796], ["O", 0.9843, 0.6285, 0.5073], ["O", 0.163, 0.2333, 0.8679], ["O", 0.1155, 0.4907, 0.8514], ["Y", 0.1879, 0.6584, 0.7618], ["Y", 0.1137, 0.2502, 0.2142], ["Y", 0.3393, 0.9585, 0.5716], ["O", 0.8197, 0.6553, 0.8806], ["O", 0.7737, 0.5841, 0.1009], ["O", 0.2603, 0.1266, 0.4597], ["O", 0.1709, 0.4251, 0.3116], ["Be", 0.2949, 0.9442, 0.8352], ["O", 0.212, 0.8259, 0.8818], ["Y", 0.1574, 0.7157, 0.4587], ["Be", 0.7447, 0.4544, 0.1516], ["Y", 0.3887, 0.7751, 0.9754], ["Y", 0.6753, 0.8307, 0.4346], ["O", 0.509, 0.5916, 0.369], ["Y", 0.8912, 0.097, 0.4325], ["Y", 0.4282, 0.1366, 0.0458], ["Be", 0.5818, 0.4928, 0.6589], ["Y", 0.1567, 0.5962, 0.1685], ["Y", 0.8757, 0.5894, 0.3467], ["Be", 0.1742, 0.0928, 0.876], ["O", 0.2836, 0.6275, 0.3297], ["O", 0.0879, 0.4148, 0.0775], ["Be", 0.8275, 0.1334, 0.706], ["Be", 0.946, 0.7897, 0.2347], ["Be", 0.8618, 0.5697, 0.9902], ["Y", 0.3721, 0.4325, 0.3377], ["O", 0.8254, 0.2287, 0.5891], ["Y", 0.0037, 0.334, 0.784], ["Y", 0.5227, 0.7453, 0.7055], ["Be", 0.5458, 0.4305, 0.0554], ["O", 0.2081, 0.8153, 0.6233], ["O", 0.1124, 0.2555, 0.6221], ["O", 0.2819, 0.0325, 0.9582], ["Y", 0.949, 0.7998, 0.9321], ["O", 0.6632, 0.3629, 0.066], ["Be", 0.8536, 0.3616, 0.563], ["O", 0.2658, 0.7984, 0.1383], ["O", 0.4683, 0.5547, 0.5961], ["Be", 0.191, 0.0164, 0.3774], ["O", 0.5782, 0.872, 0.2682], ["O", 0.6365, 0.1374, 0.9726], ["O", 0.0424, 0.2286, 0.4016], ["Y", 0.6706, 0.7543, 0.1113], ["Be", 0.3746, 0.215, 0.4805], ["Be", 0.9602, 0.1314, 0.9317], ["Be", 0.0374, 0.5014, 0.9667], ["O", 0.8793, 0.0086, 0.6462], ["O", 0.7145, 0.238, 0.3402], ["O", 0.7823, 0.9107, 0.0214], ["O", 0.9052, 0.4347, 0.9523], ["Y", 0.0907, 0.4112, 0.4947], ["O", 0.4255, 0.2435, 0.8845], ["O", 0.0436, 0.0176, 0.9068], ["Be", 0.7895, 0.3601, 0.3273], ["Be", 0.473, 0.6424, 0.4903], ["O", 0.7035, 0.4753, 0.2937], ["O", 0.3231, 0.3534, 0.5271], ["O", 0.4895, 0.68, 0.1244], ["O", 0.3391, 0.4344, 0.7576], ["Be", 0.8626, 0.949, 0.1362], ["Be", 0.1238, 0.1617, 0.5016], ["Y", 0.6321, 0.9655, 0.8808], ["O", 0.5628, 0.114, 0.2059], ["O", 0.6053, 0.7536, 0.9058], ["O", 0.8842, 0.1825, 0.8275], ["O", 0.4324, 0.908, 0.7922], ["Y", 0.851, 0.64, 0.6584], ["O", 0.0355, 0.7005, 0.2856], ["Be", 0.4161, 0.5655, 0.1017], ["O", 0.7223, 0.6334, 0.4729], ["Y", 0.0587, 0.9431, 0.685], ["O", 0.4821, 0.2535, 0.3914], ["O", 0.2883, 0.2524, 0.1222], ["Y", 0.2663, 0.377, 0.9688], ["O", 0.8634, 0.3682, 0.1897], ["O", 0.2685, 0.8928, 0.3941], ["O", 0.2184, 0.5586, 0.5812], ["Y", 0.6222, 0.1968, 0.5524], ["O", 0.6827, 0.0883, 0.7218], ["Y", 0.396, 0.7785, 0.2856], ["O", 0.9785, 0.8698, 0.1283], ["O", 0.0734, 0.0154, 0.4906], ["Be", 0.5576, 0.9774, 0.1825], ["O", 0.9092, 0.4486, 0.6577], ["Be", 0.3349, 0.476, 0.6151], ["O", 0.5133, 0.4729, 0.9262], ["O", 0.2981, 0.5736, 0.0307], ["O", 0.8454, 0.0433, 0.2348], ["O", 0.4383, 0.1396, 0.5956], ["O", 0.6974, 0.8405, 0.6567], ["O", 0.4509, 0.443, 0.1531], ["Be", 0.6397, 0.5573, 0.3822], ["Be", 0.9451, 0.3549, 0.066], ["Y", 0.615, 0.2974, 0.8608], ["Be", 0.7399, 0.9754, 0.6316], ["O", 0.4758, 0.7844, 0.508], ["Be", 0.5797, 0.206, 0.3084], ["O", 0.0067, 0.6332, 0.0204], ["O", 0.9568, 0.2059, 0.0527], ["Y", 0.1577, 0.9477, 0.089], ["O", 0.6551, 0.5901, 0.7317], ["O", 0.2307, 0.038, 0.7402], ["Y", 0.303, 0.2392, 0.7102], ["Y", 0.7579, 0.1875, 0.1317], ["Be", 0.4197, 0.5211, 0.8344], ["O", 0.1569, 0.0557, 0.2459], ["O", 0.8759, 0.4041, 0.4333], ["Be", 0.6856, 0.6511, 0.8553], ["O", 0.3862, 0.6537, 0.813], ["O", 0.6081, 0.3594, 0.6694]]}, "run_times": ["r²SCAN and HSE06 on the channel in our DFT code, 2 runs (3 to 12 atoms): 24 to 45 s each on 16 vCPUs (AMD EPYC, Intel Xeon).", "melt, quench and vibrations of the glass with PET-MAD, 6 runs (117 atoms): 1,626 to 2,444 s each on 4 vCPUs (AMD EPYC).", "r²SCAN relaxation of the glass in our DFT code, 6 runs (117 atoms): 111 to 686 s each on 16 vCPUs (AMD EPYC, Intel Xeon).", "levels of the glass in our DFT code, once with HSE06 and twice with dielectric-dependent PBE0, 6 runs (117 atoms): 167 to 436 s each on 16 vCPUs (AMD EPYC, Intel Xeon).", "melt and quench of the film with PET-MAD, 16 runs (147 atoms): 973 to 2,232 s each on 4 vCPUs (AMD EPYC, Intel Xeon).", "relaxation of the sheet on the film with PET-MAD and D3, 16 runs (183 atoms): 476 to 751 s each on 4 vCPUs (AMD EPYC).", "r²SCAN+rVV10 relaxation of the stack in our DFT code, 16 runs (183 atoms): 81 to 248 s each on 16 vCPUs (AMD EPYC, Intel Xeon)."]}